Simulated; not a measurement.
{"formula": "CdBiSb", "space_group": "P1", "property": "orbital make-up of the electronic states", "method": {"name": "r²SCAN+rVV10, with Löwdin's projections of the states", "program": "our DFT code", "known_error": "In our tests on 61 crystals, our DFT code and VASP agreed within 0.05 eV on a centre and 1 point on a share nine times in ten, but another choice of orbitals often changes a share by 10 to 60% of itself, and typically moves a centre by 0.1 eV, or by 0.3 for an early metal's d and 0.7 for a metal's p."}, "notes": ["Our DFT code projects the states on free atoms' orbitals, made orthogonal by Löwdin's method, and our own script averages over energy, so counts and shares are approximate.", "A shell's centre is the mean energy of the middle 80% of its filled states, over all its element's atoms, and its marks are the means around their 10% and 90% points. Its count includes its share of the bonds, so a formally empty shell has one too.", "In our tests against measurement (in arXiv:1505.05245 and arXiv:2007.11150), r²SCAN put the d states of Zn and Cd 1.6 to 3.2 eV too high.", "Energies are from the Fermi level, and states are counted down to −17 eV. A shell may have gaps between its marks, so its centre is a mean and needn't be a level. Weight in a distant band can pull a mark far out, and the centre too.", "Densities of states are of both spins, and are converged to about 5%, except beside narrow peaks and in dips. Those at the Fermi level are averaged over about 0.1 eV, so beside a steep edge they take in its tail.", "The rest of the states lies in shells that aren't named, such as most elements' outer s, or in no orbital, as between the atoms. Most metals' empty p shells aren't projected on, so their neighbours' counts and shares take in part of that weight.", "These states are calculated without spin–orbit coupling, which would split Bi 6p and Sb 5p."], "structure": {"cell": {"a": 4.249, "b": 6.438, "c": 6.906, "alpha": 103.76, "beta": 108.59, "gamma": 89.9}, "sites": [["Cd", "1a", 0, 0, 0], ["Cd", "1a", 0.0115, 0.4895, 0.0094], ["Bi", "1a", 0.3583, 0.1824, 0.6916], ["Bi", "1a", 0.3751, 0.6608, 0.6981], ["Sb", "1a", 0.6608, 0.0503, 0.3289], ["Sb", "1a", 0.6674, 0.6073, 0.3342]], "relaxed_in": "r²SCAN+rVV10", "starting_structure": "a calculated one from the Alexandria database"}, "values": {"filled_shells": {"Cd 4d": {"electrons_per_atom": 10.0, "centre_eV": -9.18, "lower_mark_eV": -9.5, "upper_mark_eV": -8.9}, "Bi 6s": {"electrons_per_atom": 1.9, "centre_eV": -11.11, "lower_mark_eV": -12.7, "upper_mark_eV": -5.8}, "Bi 6p": {"electrons_per_atom": 3.4, "centre_eV": -2.99, "lower_mark_eV": -7.3, "upper_mark_eV": -0.8}, "Sb 5s": {"electrons_per_atom": 1.8, "centre_eV": -9.23, "lower_mark_eV": -11.5, "upper_mark_eV": -4.5}, "Sb 5p": {"electrons_per_atom": 3.5, "centre_eV": -2.89, "lower_mark_eV": -7.0, "upper_mark_eV": -0.9}}, "states_at_the_fermi_level_per_eV_per_atom": 0.37, "mean_states_per_eV_per_atom_in_ranges_from_the_fermi_level": {"−1.5 to 0 eV": 0.44, "−0.3 to 0 eV": 0.36, "0 to 0.3 eV": 0.39, "0 to 1.5 eV": 0.45}, "shares_at_the_fermi_level_percent": {"Bi 6p": 41, "Sb 5p": 33, "Sb 5s": 3, "Bi 6s": 2, "Cd 4d": 1, "the rest": 20}, "states_at_the_fermi_level_per_eV_per_atom_of_its_element": {"Cd 4d": 0.007, "Bi 6s": 0.026, "Bi 6p": 0.46, "Sb 5s": 0.037, "Sb 5p": 0.37}}, "ground_state": {"method": "r²SCAN+rVV10", "program": "our DFT code", "energy_above_hull_meV_per_atom": 116, "magnetic_order": "none"}, "notes_on_the_results": {"notes": ["Within 1.5 eV of the Fermi level the density of states, per eV and atom and averaged over about 0.1 eV, is highest (0.59) at −1.40 eV. Within 1.5 eV of the Fermi level it is lowest (0.33) at −0.40 eV."]}, "run_times": {"this_property": ["Our DFT code, r²SCAN+rVV10 single point with density of states (6 atoms, 324 k-points, 1,936-point k-mesh for the density of states): 3.1 min on 16 vCPUs (Intel Xeon)."]}}